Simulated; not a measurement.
{"formula": "Cu2InAlSe4", "space_group": "I-42m", "property": "point defect", "of": {"defect": "F on Se's site"}, "method": {"name": "HSE06 supercell at one k-point, with the atoms held where r²SCAN left them after a search in PBEsol, and corrected for its size", "program": "VASP 6.6.1, with our DFT code for the band gap and the permittivities, and pydefect 0.10.1 for the correction"}, "notes": ["Only the nearest neighbours are listed, so longer bonds may be left out.", "The remaining notes are on the crystal's structure and ground state.", "r²SCAN puts Cu's and Ag's filled d levels too high, so such a compound's gap is typically 0.6 to 1.1 eV too narrow, and can close."], "caution": "Some of these results are doubtful; see the notes after them.", "values": {"host_band_gap_eV": 1.18, "stable_charges": [1, 0, -1], "transition_levels": [{"charges": "+1/0", "above_valence_band_eV": 0.9, "below_conduction_band_eV": 0.28}, {"charges": "0/-1", "above_valence_band_eV": 0.91, "below_conduction_band_eV": 0.27}]}, "structure": {"cell": {"a": 5.694, "c": 11.354}, "sites": [["Cu", "4d", 0, 0.5, 0.25], ["In", "2a", 0, 0, 0], ["Al", "2b", 0, 0, 0.5], ["Se", "8i", 0.2341, 0.2341, 0.3673]], "relaxed_in": "r²SCAN", "starting_structure": "a calculated one from the Alexandria database"}, "ground_state": {"method": "r²SCAN", "program": "our DFT code", "energy_above_hull_meV_per_atom": 5, "magnetic_order": "none"}, "notes_on_the_results": {"notes": ["Charges from +1 to −1 were calculated, in a supercell of 48 atoms whose images lie 10.6 Å apart. There, at one mean-value k-point, away from Γ, VASP relaxed eleven defect structures with PBEsol, and then, with r²SCAN, the best at each charge that the defect held. A relaxation stops, often at its first step in the second functional, once it is predicted to gain under 4 meV more in the first or 8 meV in the second, and that gain is counted. One that runs out of steps may have up to 50 meV left. The size correction (after Kumagai and Oba) uses a static permittivity of 9.9 to 10.8 by axis, from our DFT code's perturbation theory with r²SCAN. That functional gives this crystal a direct gap of only 0.43 eV, so the permittivity is a rough one, from a coarse k-mesh that avoids the points of high symmetry.", "VASP then ran HSE06 on three of the defect's structures and on the perfect cell, with the atoms held. Those are the states that were stable in r²SCAN or might become so, and the hybrid hasn't tested any other charge. The valence-band top is the perfect cell's highest level, moved by r²SCAN's step from its k-point to the true top, and the gap of 1.2 eV is HSE06's by our DFT code.", "As the Fermi level rises through the gap, the defect's charge goes from +1 to 0, then −1. (+1/0) lies 0.90 eV above the valence-band top and 0.28 eV below the conduction-band bottom. (0/−1) lies 0.91 eV above the valence-band top and 0.27 eV below the conduction-band bottom.", "Counting from the valence-band top, the study from r²SCAN's energies, in the same gap, has (+1/0) at 0.86 eV; (0/−1) at 0.90 eV.", "At a charge of +1, it has 1 Al at 1.75 Å and 1 In at 2.39 Å, where Se had 1 Al at 2.41 Å, 2 Cu at 2.42 Å and 1 In at 2.62 Å (of which 2 Cu are now 3.73 Å away), and lies 1.0 Å off the site. At a charge of 0, with one unpaired electron and 45% of the atoms' spin on one In, it has 1 Al at 1.70 Å and 1 In at 2.55 Å, where Se had 1 Al at 2.41 Å, 2 Cu at 2.42 Å and 1 In at 2.62 Å (of which 2 Cu are now 3.39 to 3.47 Å away), and lies 0.8 Å off the site. At a charge of −1, it has 1 Al at 1.69 Å and 1 In at 2.57 Å, where Se had 1 Al at 2.41 Å, 2 Cu at 2.42 Å and 1 In at 2.62 Å (of which 2 Cu are now 3.09 to 3.33 Å away), and lies 1.1 Å off the site, and one In atom has moved 1.2 Å towards the defect's site.", "Not every starting structure settled in the search for a distortion that traps an electron at a charge of +1, so a lower state at a charge of 0 may have been missed.", "The charge 0 is stable by only 0.01 eV, which is within this method's error, so it may not be stable at all.", "Another form of this crystal is 1 meV per atom lower, so this one may be unstable to a distortion that this supercell can't hold."], "on_the_method": {"known_error": "Twenty donors' levels were 0.13 eV from measured ones on average, but the eight deeper than 0.1 eV were 0.3 off and the worst 1.2."}}, "run_times": {"this_property": ["Our DFT code, r²SCAN single point (8 atoms, 75 k-points): 9 s on 4 vCPUs (Intel Xeon).", "Our DFT code, HSE06 single point with band energies (8 atoms, 75 k-points, bands at 1 k-point): 45 s on 16 vCPUs (Intel Xeon).", "Our DFT code, r²SCAN single point with band energies (8 atoms, 5×5×5 k-mesh, bands at 4 k-points): 9 s on 4 vCPUs (Intel Xeon).", "Our DFT code, r²SCAN DFPT permittivity and Born charges with their ground state (8 atoms, 75 k-points): 17 min on 4 vCPUs (Intel Xeon).", "Our DFT code, r²SCAN DFPT Γ-point phonons with their ground state (8 atoms, 75 k-points): 16 min on 16 vCPUs (Intel Xeon).", "pydefect, finite-size charge corrections, 15 runs: 2 to 4 s each on 4 vCPUs, summing to 38 s.", "Its runs, timed or not, include those on the perfect crystal, and the semilocal search for the defect's structures."]}}